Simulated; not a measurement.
{"formula": "Rb3TiCl6", "space_group": "C2/c", "property": "refractive index and optical absorption", "method": {"name": "r²SCAN+U+rVV10 by independent particles, moved to HSE06's gap, without excitons, local fields, phonons or spin–orbit coupling", "program": "dft", "known_error": "We have no test on magnets, and in our tests on 54 other crystals with direct gaps over 1.2 eV, it missed the refractive index measured below the gap by 3% on average."}, "notes": ["In a magnet one shift for all transitions is crude, and those within an ion's own shell, which colour many such crystals, are missing.", "The onsets share the error of HSE06's gap. In our tests on 44 magnetic insulators of 3d metals, HSE06 missed the measured gap, mostly an edge of absorption, by 0.7 eV on average, and was usually too wide.", "The remaining notes are on the crystal's structure and ground state.", "In our tests on five chlorides and bromides, the gap in r²SCAN with a U was up to 1.5 eV too narrow.", "r²SCAN+U+rVV10 can choose the wrong magnetic order, or give one to a crystal that really has none.", "A U can give moments to a compound with one d electron that really has none, as it does the metal SrVO₃, and VO₂, whose ions really pair."], "caution": "The crystal's structure or ground state is in some doubt; see the notes after the results.", "structure": {"cell": {"a": 25.073, "b": 7.639, "c": 12.23, "beta": 100.02}, "sites": [["Rb", "8f", 0.0508, 0.2541, 0.9311], ["Rb", "8f", 0.1543, 0.3173, 0.6463], ["Rb", "8f", 0.1616, 0.188, 0.2975], ["Ti", "4c", 0.25, 0.25, 0], ["Ti", "4e", 0, 0.215, 0.25], ["Cl", "8f", 0.0564, 0.2194, 0.429], ["Cl", "8f", 0.0555, 0.4449, 0.1823], ["Cl", "8f", 0.0565, 0.0211, 0.6905], ["Cl", "8f", 0.1743, 0.4434, 0.9215], ["Cl", "8f", 0.1815, 0.0444, 0.034], ["Cl", "8f", 0.2498, 0.1163, 0.8166]], "relaxed_in": "r²SCAN+U+rVV10 (U = 1.4 eV on Ti)", "starting_structure": "a calculated one from the Materials Cloud three-dimensional crystals database, as copied in the data set Massive Atomic Diversity"}, "values": {"refractive_index_at_long_wavelengths": 1.69, "electronic_permittivity": 2.87, "refractive_index_at_589_nm": 1.72, "refractive_index_at_589_nm_by_polarisation": {"at 31° from c": 1.72, "along b": 1.72, "at 41° from a": 1.73}, "birefringence_at_long_wavelengths": 0.014, "birefringence_at_589_nm": 0.016, "abbe_number": 32, "onset_of_direct_absorption_at_1_per_μm_eV": 4.68, "onset_above_band_gap_eV": 1.84, "onset_of_direct_absorption_at_10_per_μm_eV": 4.94, "direct_absorption_at_589_nm_per_μm": 0, "efficiency_of_an_ideal_solar_cell_0.5_μm_thick_by_direct_absorption_percent": 0.6}, "ground_state": {"method": "r²SCAN+U+rVV10", "program": "dft", "energy_above_hull_meV_per_atom": 0, "magnetic_order": "ferromagnetic", "kind_of_order_is_decided_in_this_method": false}, "notes_on_the_results": {"notes": ["Every transition is moved up by 1.00 eV, which makes the least direct gap 2.86 eV, as in HSE06. That is also its band gap, to within 0.02 eV.", "The transition across r²SCAN+U+rVV10's least direct gap, at Γ, is forbidden or nearly so: its Kane energy 2|p|²/m is under 0.01 eV. The first transition at that point whose mean Kane energy is 1 eV or more lies 2.53 eV higher.", "Direct absorption that is under 1 per μm, but can still matter in a thick piece, begins at the least direct gap of 2.86 eV.", "The polarisations' onsets lie close together: their spread, from where one reaches 1 per μm to where all do, is 0.02 eV.", "Up to 10 eV, the mean ε₂, smoothed by 0.1 eV, has peaks of 1.4 at 5.5 eV, 1.5 at 6.1 eV, 2.2 at 6.9 eV and 2.1 at 8.3 eV.", "Sunlight (AM1.5G) offers 2.8 mA/cm² above the band gap of 2.84 eV, of which a film 500 nm thick on a mirror, with no reflection at its front, absorbs 0.3. With only the radiative loss of a perfect absorber with that gap, a film's efficiency would be 0.6%.", "The remaining notes are on the crystal's structure and ground state.", "The magnetic order is undecided, since the lowest states are too close to rank with confidence.", "The gap depends on the order: in r²SCAN+U+rVV10 and on the same k-points, another state, with opposed spins and no net moment, has a gap that is 0.08 eV wider."]}, "run_times": {"this_property": ["HSE06 single point with band energies (40 atoms, 6 k-points, bands at 4 k-points, spin-polarised): 1.8 min on 32 vCPUs (AMD EPYC).", "r²SCAN+U+rVV10 single point with independent-particle optics (40 atoms, 36 k-points, 387 bands, k·p interpolation between the k-points, spin-polarised): 3.0 min on 16 vCPUs (AMD EPYC).", "r²SCAN+U+rVV10 single point with independent-particle optics (40 atoms, 36 k-points, 1 k-point for the optics, 93 empty bands, spin-polarised): 3.3 min on 16 vCPUs (AMD EPYC).", "Together these used 2.6 vCPU-hours."]}}